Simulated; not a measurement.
{"formula": "La3MnAlS7", "space_group": "P6_3", "property": "electronic permittivity and Born charges", "method": {"name": "HSE06 perturbation theory, with the ions held, on the structure from r²SCAN, in its magnetic order", "program": "dft", "known_error": "In our tests of HSE06 on 15 magnetic insulators, beside four in which it gave no value or didn't finish, the electronic permittivity was typically 6% from the measured one, and no crystal's mean error was much over 10%, except in two compounds of Eu, whose values were 20 and 51% too high."}, "notes": ["The indices and the reflectance, at normal incidence, hold well below the gap and above the vibrations, and the polarisability is by Clausius and Mossotti's relation. A single permittivity is a mean over directions, and the single index and the reflectance follow from the mean electronic permittivity. The principal indices are listed lowest first, and the birefringence is their spread.", "Tensors have x along a and y in the plane of a and b, and a Born tensor is that of the atom at its site's listed position, with a row for each direction of the field. An element's sites are numbered in the structure's order.", "The structure's stability wasn't tested in HSE06.", "The remaining notes are on the crystal's structure and ground state.", "r²SCAN can choose the wrong magnetic order, or give one to a crystal that really has none."], "caution": "Some of these results are doubtful; see the notes after them.", "structure": {"cell": {"a": 10.261, "c": 6.064}, "sites": [["La", "6c", 0.1377, 0.3749, 0], ["Mn", "2a", 0, 0, 0.2813], ["Al", "2b", "1/3", "2/3", 0.4198], ["S", "2b", "1/3", "2/3", 0.7851], ["S", "6c", 0.0869, 0.2331, 0.5393], ["S", "6c", 0.1033, 0.5843, 0.2739]], "relaxed_in": "r²SCAN", "starting_structure": "a calculated one from the Materials Project"}, "values": {"electronic_permittivity": 6.09, "refractive_index": 2.47, "principal_refractive_indices": [2.466, 2.466, 2.469], "birefringence": 0.004, "reflectance_below_the_gap": 0.179, "electronic_polarisability_Å3_per_formula_unit": 41.5, "electronic_permittivity_tensor": [[6.08, 0, 0], [0, 6.08, 0], [0, 0, 6.1]], "born_charges_e": [{"site": "La", "mean": 4.2, "tensor": [[3.67, -0.19, 0.31], [-0.12, 5.16, 0.52], [0.32, 0.18, 3.76]]}, {"site": "Mn", "mean": 2.22, "tensor": [[1.94, -0.02, 0], [0.02, 1.94, 0], [0, 0, 2.76]]}, {"site": "Al", "mean": 2.57, "tensor": [[2.37, 0.1, 0], [-0.1, 2.37, 0], [0, 0, 2.97]]}, {"site": "S1", "mean": -2.36, "tensor": [[-2.22, -0.01, 0], [0.01, -2.22, 0], [0, 0, -2.65]]}, {"site": "S2", "mean": -2.63, "tensor": [[-2.81, -0.07, 0.08], [-0.16, -2.25, -0.22], [0, -0.15, -2.84]]}, {"site": "S3", "mean": -2.37, "tensor": [[-2.7, 0.26, 0.25], [0.32, -2.48, -0.21], [0.35, -0.17, -1.95]]}]}, "ground_state": {"method": "r²SCAN", "program": "dft", "energy_above_hull_meV_per_atom": 0, "magnetic_order": "antiferromagnetic"}, "notes_on_the_results": {"notes": ["The field's k-mesh was a little too coarse. So HSE06's response is corrected by half of the change that PBEsol+U shows from that mesh to a converged one, since HSE06's electronic permittivity changed by about that share in our tests. Uncorrected, the mean electronic permittivity is 6.01.", "The remaining notes are on the crystal's structure and ground state.", "Without a U, the gap in r²SCAN of a compound with moments on an open d shell can be several times too narrow."]}, "run_times": {"this_property": ["HSE06 single point (24 atoms, 12 k-points, spin-polarised): 76 s on 16 vCPUs (AMD EPYC).", "HSE06 DFPT permittivity and Born charges with their ground state (24 atoms, 12 k-points, spin-polarised): 23 min on 32 vCPUs (AMD EPYC).", "PBEsol+U single point (24 atoms, 36 k-points, spin-polarised): 33 s on 4 vCPUs (AMD EPYC).", "PBEsol+U single point (24 atoms, 96 k-points, spin-polarised): 32 s on 16 vCPUs (AMD EPYC).", "PBEsol+U single point with band energies, 3 runs (24 atoms, 96 k-points, spin-polarised): from 32 s (bands at 31 k-points) to 62 s (bands at 33 k-points) on 16 vCPUs, summing to 2.2 min.", "PBEsol+U DFPT permittivity and Born charges with their ground state, 2 runs (24 atoms, spin-polarised): 1.9 min (12 k-points) and 11 min (45 k-points, 96-point k-mesh for the field's response in a reduced basis) on 16 vCPUs.", "Together these used 17 vCPU-hours."]}}